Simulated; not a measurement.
{"formula": "PaRuIn", "space_group": "C2/m", "property": "Bader charges", "method": {"name": "r²SCAN, with Bader's analysis of the density", "program": "our DFT code", "known_error": "In our tests on over 100 crystals, our DFT code's and VASP's mean charges of an element differed by 0.01 e in the median, and by about 0.3 e at most, in perchlorates, where our DFT code's match a calculation with all the electrons."}, "notes": ["A Bader charge is not an oxidation state: in a salt it's usually smaller, and in an alloy it also counts how the atoms share the space.", "Our own script averages the atoms' charges, and gives any maximum of the density on a bond between two like atoms of a non-metal or metalloid to those atoms.", "Electrons between the atoms, as in an electride, count as an atom's unless the density has a maximum there.", "The values leave out spin–orbit coupling.", "The remaining notes are on the crystal's structure and ground state.", "Few compounds of Pa have been made, so a missing competing phase is likelier than usual.", "DFT can miss strong correlation in the 5f bands of protactinium, so the real states at the Fermi level may be quite different."], "values": {"mean_charges_e": {"Pa": 1.33, "Ru": -1.13, "In": -0.21}, "mean_basin_volumes_Å3": {"Pa": 22.6, "Ru": 21.3, "In": 22.3}}, "structure": {"cell": {"a": 11.416, "b": 4.808, "c": 4.993, "beta": 104.94}, "sites": [["Pa", "4i", 0.1389, 0, 0.3115], ["Ru", "4i", 0.1929, 0, 0.7859], ["In", "4i", 0.4223, 0, 0.1951]], "relaxed_in": "r²SCAN", "starting_structure": "a calculated one from the Open Quantum Materials Database"}, "ground_state": {"method": "r²SCAN", "program": "our DFT code", "energy_above_hull_meV_per_atom": 0, "magnetic_order": "none"}, "repeats": [{"of": "Bader's analysis", "report": ["The program critic2 divided VASP's r²SCAN density of our DFT code's structure among the atoms by Bader's method.", "Bader charges, in e, as each element's mean: Pa +1.32, Ru −1.12 and In −0.20."]}], "run_times": {"this_property": ["Our DFT code, r²SCAN single point with Bader charges (6 atoms, 720 k-points): 1.7 min on 4 vCPUs (Intel Xeon)."]}}